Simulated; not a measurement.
{"title": "A matched pair for the selective deposition of Ru: Ru(EtCp)₂, with SiMe₃(NMe₂) as the inhibitor, on Ru(0001) and on crystalline HfO₂", "precursor": "Ru(EtCp)₂ [bis(ethylcyclopentadienyl)ruthenium]", "inhibitor": "SiMe₃(NMe₂) [(dimethylamino)trimethylsilane]", "co-reactant": "H₂ [hydrogen]", "series": ["Selective deposition: Ru(EtCp)₂ [bis(ethylcyclopentadienyl)ruthenium], after SiMe₃(NMe₂) [(dimethylamino)trimethylsilane], on two surfaces. The first is bare Ru(0001), and the second is each member in turn"], "method": "Plane-wave PAW DFT, on periodic slabs. Learned potentials quenched any glass and proposed the poses and paths, and r²SCAN+rVV10 refined the lowest, so it gives the structures, bond lengths and charges. The other functionals' energies are single points on those structures, with hybrids only where the slab has a gap. A lower pose or path may exist, and only a few sorts of first reaction were searched. On a layer those were up to three sorts at what is left of the surface, and one attack on the inhibitor.", "known_errors": "Such calculations failed our test of whether they predict a measured selectivity. A kinetic rule, which we fixed beforehand, turned their energies into a call of growth on one surface, on the other, or with no selectivity. It was right for 22 of 50 published cases (44%), where always saying “no selectivity” is right for 25. Of the 25 selective cases it got 6 and had 3 backwards, and it called 9 of the other 25 selective. Where all the functionals agreed it was right for 19 of 38. On 24 further cases it got 11, as does that same guess. This tests the slabs, the energies and that rule together, and says nothing of any one energy's accuracy. The simpler comparisons of rates that are given here weren't tested themselves, and neither they nor the methods' agreement should be read as a forecast of whether or where a film grows. Each surface is one small, ideal patch, which is taken to stay as it is. A rate is that of the most reactive site that was found, however scarce, so a face with few such sites can seem as reactive as one with many. Steps, grain boundaries, dirt, later reactions, the precursor's decomposition in the gas and the growth of nuclei are left out, so a ratio of first steps' rates isn't a film's selectivity. This method's transition states missed our check against measurements: r²SCAN+rVV10 put 18 of 19, mostly of small molecules on silicon and metals, lower against the gas than experiments do, and was off by 0.38 eV on average (76% of their mean size, or 3.7 decades in a rate at 250 °C), and rev-vdW-DF2 by 0.30 eV (59%). A second check judged r²SCAN+rVV10's mean errors by pass marks that we fixed beforehand. Its measurements are mostly of small molecules, and its desorptions mostly of weakly bound ones, near 200 K. The 55 free-energy barriers to desorption from metals were 22% off, mostly too high, which passes, but is no better than guessing one value for all (rev-vdW-DF2 was 30% off, mostly too low, and misses). Without Au and Ag r²SCAN+rVV10's error is 32%, which would miss. The 31 on bare oxides and graphite were 18% off, which passes (rev-vdW-DF2 was 29% off, and misses). The 20 prefactors of desorption were 1.5 decades off, mostly too high, which only just passes, but is no better than guessing one value for all. The 16 free-energy barriers to a first reaction on metals were 26% off, mostly too low, which misses (rev-vdW-DF2 was 26% off, mostly too low, and misses). The 14 free-energy barriers to a layer's decomposition on metals were 51% off, mostly too high, which misses, and is no better than guessing one value for all (rev-vdW-DF2 was 50% off, and misses). The worst was four times too high, in a perfect layer that left its fragments no free site, and 3 more layers gave no value. The 10 chances that a precursor reacts at a collision were 4.2 decades off, too high in 8, which misses, and is no better than guessing one value for all (rev-vdW-DF2 was 4.0 decades off, too high in 8, and misses). About half of those references are our estimates from the dose that saturates a face, whereas the calculation is for its best site. The 12 chances that H₂ or CH₄ reacts at a collision with a metal were 1.6 decades off, too high in 12, which passes (rev-vdW-DF2 was 1.0 decades off, too high in 10, and passes). The 43 full layers' densities were 27% off, which misses. On metals the outcome was right for 42 of 43 molecules that react on heating, and 18 of 27 that leave whole, which misses. Another 5 of its slowest cases hadn't ended. No rate was checked for a precursor of Mo, Ru or Hf, on a native oxide, or for any precursor on a layer.", "definitions": "Energies are electronic ones, in eV, with no zero-point term. A binding energy, a top and a reaction energy count from the surface and the molecule apart, and are negative where they lie lower. A reaction's top is its highest saddle, or what stands in for one, and its products may lie higher still. Its barrier is that top above the whole molecule's bound state, as it's given. No barrier was searched between that state and the gas or a path's start, so the desorption barrier is taken as the binding's size. A reaction's values are those of the site where its path was followed, and its product may lie lower at another. A table of the fastest reaction's rates takes each method's own fastest at each temperature. But on a layer each reaction's way in from the gas was followed too, and gives the top where it's the harder step. A layer's loss counts from the intact layer, with any co-reactant apart. It's that of one of the better-held molecules, so a weaker one may go sooner, and the last ones later. A method that has no value for it is given r²SCAN+rVV10's in the fates. Those and the uptakes are a freshly dosed layer's, before any co-reactant. A star marks what is bound to the surface, and ·H a molecule or ligand that has taken up a hydrogen.", "rates": {"about": "Rates are by transition-state theory, from each named method's energies on r²SCAN+rVV10's structures, with a value for each temperature. The spread is the range of the methods' logarithms. rev-vdW-DF2 and optB88-vdW are close kin, so their agreement shows little. Gases are ideal, with their translation, rigid rotation, symmetry number and spin. Calculated vibrations are r²SCAN+rVV10's harmonic ones, of the whole molecule and of the surface's light atoms that it engages. A small imaginary one counts as real, and any under 50 cm⁻¹ is raised to that. Estimated vibrations come from a rule of ours, which turns a gas's rigid motions into soft vibrations and is fitted to calculated ones, so their prefactors are only typical ones. On 919 calculated states, most of them outside that fit, it misses the free energy's thermal part by 12% on average (about 13-fold in a rate at 280 °C), and by far more with bulky ligands, so it's shifted to match a like calculated state where there is one. For a bulky precursor that is bonded or reacting on an insulator's layer, that shift instead comes from fits of ours to how tightly its structure is held, made on about 4,000 calculated states. With each face left out in turn, they miss those states' thermal part by 5% on average (about threefold in a rate at 250 °C). They're less sure in the most crowded states, and at a top that is no saddle. On a conductor's layer the same fits are used, and are less sure, since they were made on insulators. They're corrected there by half of their mean miss on the clean face, for that precursor or else for others. Every site is taken to cover 0.2 nm², to match the calculated one, to ignore its neighbours and to trap each molecule that strikes it while it's empty. Desorption follows from that by detailed balance. “At once” marks a constant over kT/h, about 10¹³ s⁻¹, where this theory fails and no spread is given. A reaction's rate is how fast an unreacted site is converted for good, if that were its only reaction. A product can fall back until its by-product leaves, or until a further step uses it up, which is assumed to take a second. Only the time that a site spends unreacted is counted, so a rate can exceed that step's. A layer's group that leaves as a molecule counts as lost only once it's in the gas. An H atom that splits off an arriving molecule on a metal is assumed not to return. The rate includes the wait for a molecule, so it can't exceed the collisions, and methods that all reach that limit may still differ on the barrier. Tunnelling, other conformers and a weakly bound molecule's free gliding are left out, so the spread isn't the whole error. These are single steps on an ideal face, and not rates of growth.", "celsius": [150, 250, 350], "pressures_Pa": {"precursor": 10, "inhibitor": 100, "co-reactant": 100}}, "surfaces": {"Ru(0001)": {"is": "bare Ru(0001)", "work_function_eV": {"r²SCAN+rVV10": 5.15}}, "crystalline HfO₂": {"is": "hydroxylated monoclinic HfO₂(-111), with 2.3 terminal OH and 2.3 bridging OH per nm²", "note": "A terminal OH can lean over to bridge two Hf at almost no change of energy, so an adsorbate can move it. On the like face of ZrO₂ every OH is bridging.", "slab's_band_edges_from_the_vacuum_eV": {"r²SCAN+rVV10": {"highest_filled": -7.01, "lowest_empty": -2.15}, "HSE06-D3(BJ)": {"highest_filled": -7.74, "lowest_empty": -1.76}}}}, "precursor_on_the_clean_surfaces": {"Ru(0001)": {"cell": "1.01 nm², 64 atoms before the gas, 3×3 k-points and 510 eV", "doubts": ["Some of these results are doubtful; see the notes after them."], "whole_molecule": {"held_by": "3 bonds between its Ru and the face's Ru and 5 bonds between its C and the face's Ru", "shortest_distances_Å": {"its Ru to the face's Ru": 2.56, "its C to the face's Ru": 2.14}, "its_most_stretched_bond": "Ru–C, by 114%", "bader_charge_of_the_bound_molecule_e": -0.38, "binding_energy_eV": {"r²SCAN+rVV10": -3.15, "rev-vdW-DF2": -2.7, "optB88-vdW": -2.62, "spread": "0.53 eV (17%)"}, "vibrations": "calculated", "desorption": {"log10_prefactor_per_second_at_250_C": 18.1, "log10_rate_constant_per_second": {"r²SCAN+rVV10": [-20.3, -13.0, -8.0], "rev-vdW-DF2": [-15.0, -8.6, -4.3], "optB88-vdW": [-14.0, -7.9, -3.7], "spread": [6.3, 5.1, 4.3]}}}, "fastest_reaction_by_r²SCAN+rVV10_at_250_C": {"equation": "Ru(EtCp)₂ → C₁₄H₁₇Ru* + H*, by C–H scission", "doubts": ["Its top is the highest structure on the lowest way through all that DFT's search calculated, and may be no true saddle.", "Some of these results are doubtful; see the notes after them."], "sort": "scission of one of its C–H bonds", "lengths_at_its_top_Å": {"C–H, parting": 1.44}, "bader_charge_of_the_gas's_atoms_at_its_end_e": -0.59, "reaction_energy_eV": {"r²SCAN+rVV10": -3.94, "rev-vdW-DF2": -3.44, "optB88-vdW": -3.31, "spread": "0.63 eV (16%)"}, "vibrations": "calculated", "log10_prefactor_per_second_at_250_C": 13.0, "notes_on_the_results": {"doubts": ["An approximate top stands in for its transition state, so its rate is rough.", "On its path the molecule comes near its periodic image, so the values include that contact."]}}, "other_reactions": [{"equation": "Ru(EtCp)₂ → Ru(EtCp)* + EtCp*", "no_result": "DFT followed it, but its top, its product or its rate was unsound, so its values are left out. As calculated it wasn't clearly faster than those that are given, though it might be."}], "notes_on_the_results": {"doubts": ["The bound molecule comes within 2.3 Å of its periodic image, so its energy includes that contact.", "The bound molecule has a bond far longer than in the gas (Ru–C, by 114%), so it's only loosely called whole. Its binding, and the barriers that count from it, are those of a molecule that has already opened or partly come apart."]}}, "crystalline HfO₂": {"cell": "1.31 nm², 126 atoms before the gas, 1×1 k-points and 540 eV", "whole_molecule": {"held_by": "1 bond between its C and the face's Hf", "shortest_distances_Å": {"its C to the face's Hf": 2.87}, "bader_charge_of_the_bound_molecule_e": 0.04, "binding_energy_eV": {"r²SCAN+rVV10": -1.15, "rev-vdW-DF2": -0.87, "optB88-vdW": -1.16, "HSE06-D3(BJ)": -1.29, "ωB97M-V": -1.2, "spread": "0.42 eV (37%)"}, "vibrations": "calculated", "desorption": {"log10_prefactor_per_second_at_250_C": 17.8, "log10_rate_constant_per_second": {"r²SCAN+rVV10": [5.4, 7.8, 9.4], "rev-vdW-DF2": [8.7, 10.5, 11.6], "optB88-vdW": [5.2, 7.6, 9.2], "HSE06-D3(BJ)": [3.7, 6.4, 8.2], "ωB97M-V": [4.7, 7.2, 8.9], "spread": [5.0, 4.1, 3.4]}}}, "fastest_reaction_by_r²SCAN+rVV10_at_250_C": {"equation": "O–H* + Ru(EtCp)₂ → O–Ru(EtCp)* + EtCpH", "doubts": ["Its rate, and any one energy for its whole equation, let the by-product leave as the product takes its settled form, which has more bonds to the face. No barrier to that was searched for, so the rate is an upper limit."], "sort": "exchange of its EtCp with the face's O–H", "lengths_at_its_top_Å": {"O–H, parting": 1.29, "H–C, forming": 1.32, "Ru–O, forming": 2.1}, "vibrations": "calculated", "log10_prefactor_per_second_at_250_C": 12.7}, "other_reactions": [{"equation": "Ru(EtCp)₂ → Ru(EtCp)* + EtCp*", "doubts": ["Some of these results are doubtful; see the notes after them."], "r²SCAN+rVV10": {"reaction_energy_eV": 0.63}, "notes_on_the_results": {"doubts": ["At 250 °C its product mostly falls back.", "Its reaction energy is that of a lower form of the product, to which no way was calculated."]}}]}}, "inhibitor_on_the_clean_surfaces": {"Ru(0001)": {"cell": "1.01 nm², 64 atoms before the gas, 3×3 k-points and 510 eV", "whole_molecule": {"held_by": "1 bond between its N and the face's Ru", "shortest_distances_Å": {"its N to the face's Ru": 2.35}, "its_most_stretched_bond": "Si–N, by 5%", "bader_charge_of_the_bound_molecule_e": 0.03, "binding_energy_eV": {"r²SCAN+rVV10": -1.45, "rev-vdW-DF2": -1.1, "optB88-vdW": -1.15, "spread": "0.35 eV (24%)"}, "vibrations": "calculated", "desorption": {"log10_prefactor_per_second_at_250_C": 18.7, "log10_rate_constant_per_second": {"r²SCAN+rVV10": [1.7, 5.0, 7.2], "rev-vdW-DF2": [5.9, 8.4, 10.0], "optB88-vdW": [5.3, 7.9, 9.6], "spread": [4.2, 3.4, 2.8]}}}, "fastest_reaction_by_r²SCAN+rVV10_at_250_C": {"equation": "SiMe₃(NMe₂) → C₅H₁₄NSi* + H*, by C–H scission", "doubts": ["Some of these results are doubtful; see the notes after them."], "sort": "scission of one of its C–H bonds", "lengths_at_its_top_Å": {"C–H, parting": 1.45}, "bader_charge_of_the_gas's_atoms_at_its_end_e": -0.6, "reaction_energy_eV": {"r²SCAN+rVV10": -2.25, "rev-vdW-DF2": -1.81, "optB88-vdW": -1.68, "spread": "0.57 eV (25%)"}, "vibrations": "calculated", "log10_prefactor_per_second_at_250_C": 12.0, "notes_on_the_results": {"doubts": ["Its reaction energy is that of a lower form of the product, to which no way was calculated."]}}, "other_reactions": [{"equation": "SiMe₃(NMe₂) → SiMe₃* + NMe₂*", "doubts": ["Some of these results are doubtful; see the notes after them."], "r²SCAN+rVV10": {"reaction_energy_eV": -2.14}, "notes_on_the_results": {"doubts": ["No path was found.", "On its path the molecule comes near its periodic image, so the values include that contact.", "Its reaction energy is that of a lower form of the product, to which no way was calculated."]}}]}, "crystalline HfO₂": {"cell": "1.31 nm², 126 atoms before the gas, 1×1 k-points and 540 eV", "whole_molecule": {"held_by": "1 bond between its N and the face's Hf", "shortest_distances_Å": {"its N to the face's Hf": 2.52}, "its_most_stretched_bond": "Si–N, by 6%", "bader_charge_of_the_bound_molecule_e": 0.07, "binding_energy_eV": {"r²SCAN+rVV10": -1.25, "rev-vdW-DF2": -0.98, "optB88-vdW": -1.22, "HSE06-D3(BJ)": -1.32, "ωB97M-V": -1.33, "spread": "0.35 eV (28%)"}, "vibrations": "calculated", "desorption": {"log10_prefactor_per_second_at_250_C": 19.9, "log10_rate_constant_per_second": {"r²SCAN+rVV10": [6.7, 9.2, 10.9], "rev-vdW-DF2": [9.9, 11.8, 13.1], "optB88-vdW": [7.1, 9.6, 11.2], "HSE06-D3(BJ)": [5.8, 8.5, 10.3], "ωB97M-V": [5.7, 8.5, 10.3], "spread": [4.2, 3.3, 2.8]}}}, "fastest_reaction_by_r²SCAN+rVV10_at_250_C": {"equation": "O–H* + SiMe₃(NMe₂) → O–SiMe₃* + HNMe₂", "sort": "exchange of its NMe₂ with the face's O–H", "lengths_at_its_top_Å": {"O–H, parting": 2.32, "H–N, forming": 1.02, "Si–O, forming": 1.76}, "reaction_energy_with_the_by_product_in_the_gas_eV": {"r²SCAN+rVV10": -1.08, "rev-vdW-DF2": -0.94, "optB88-vdW": -1.09, "HSE06-D3(BJ)": -1.24, "ωB97M-V": -1.12, "spread": "0.30 eV (28%)"}, "desorption_barrier_of_the_by_product_eV": {"r²SCAN+rVV10": 0.8, "rev-vdW-DF2": 0.57, "optB88-vdW": 0.72, "HSE06-D3(BJ)": 0.77, "ωB97M-V": 0.89, "spread": "0.32 eV (40%)"}, "vibrations": "calculated", "log10_prefactor_per_second_at_250_C": 12.7}, "other_reactions": [{"equation": "SiMe₃(NMe₂) → SiMe₃* + NMe₂*, with further changes of bonds", "r²SCAN+rVV10": {"reaction_energy_eV": -2.6}, "notes_on_the_results": {"doubts": ["Bonds other than its own changed too, and the energies include that.", "A path with a saddle 0.20 eV lower was passed over, for its poorer product or its other stages."]}}]}}, "inhibitor_layers": {"Ru(0001)": {"form": "a layer of SiC₅H₁₄N from SiMe₃(NMe₂), held by C–Ru and N–Ru bonds (SiMe₃(NMe₂) → SiC₅H₁₄N* + ½ H₂)", "molecules_in_the_cell": 3, "molecules_per_nm2": 1.9, "height_Å": 5.4, "bonds_to_the_face": {"C–Ru": {"for_each_molecule": 3.0, "mean_Å": 2.33}, "N–Ru": {"for_each_molecule": 1.0, "mean_Å": 2.34}}, "share_of_the_face_hidden_from_above": 0.8, "widest_opening_from_above_Å": 1.8, "widest_opening_with_one_missing_Å": 7.6, "energy_of_adding_the_first_eV": {"r²SCAN+rVV10": -1.65, "rev-vdW-DF2": -1.35, "optB88-vdW": -1.29, "spread": "0.36 eV (22%)"}, "loss_by_heat": {"equation": "C₅H₁₄NSi* → CH₂* + C₄H₁₂NSi*", "doubts": ["Only the scission of one of each molecule's Si–C bonds was searched. Its other bonds may part far sooner.", "Some of these results are doubtful; see the notes after them."], "reaction_energy_eV": {"r²SCAN+rVV10": -0.73, "rev-vdW-DF2": -0.68, "optB88-vdW": -0.59, "spread": "0.14 eV (19%)"}, "vibrations": "calculated and estimated", "log10_rate_of_crossing_its_top_per_molecule_per_second": {"r²SCAN+rVV10": [10.1, 10.6, 11.0], "rev-vdW-DF2": [10.3, 10.8, 11.1], "optB88-vdW": [9.4, 10.1, 10.5], "spread": [0.9, 0.7, 0.6]}, "notes_on_the_results": {"doubts": ["By r²SCAN+rVV10 at 250 °C its product mostly falls back, so its rate of crossing is an upper limit on its decomposing by this path.", "Another proposed path, which might be lower, came to nothing in DFT.", "In C₅H₁₄NSi* → CH₂* + C₄H₁₂NSi* nothing was followed to the gas. Its products were reached by no joined path, and may still lie far above their lowest places. So the molecule may decompose nearly as fast as it crosses that top.", "Its reaction energy is that of a lower form of the product, to which no way was calculated."]}}, "loss_by_H₂": {"equation": "C₅H₁₄NSi* + H₂ → SiMe₃(NMe₂) + H*", "doubts": ["Some of these results are doubtful; see the notes after them."], "reaction_energy_with_the_by_product_in_the_gas_eV": {"r²SCAN+rVV10": 0.61, "rev-vdW-DF2": 0.45, "optB88-vdW": 0.54, "spread": "0.16 eV (26%)"}, "vibrations": "calculated", "log10_rate_per_molecule_per_second": {"r²SCAN+rVV10": [-1.6, 2.5, 4.5], "rev-vdW-DF2": [1.6, 3.6, 3.9], "optB88-vdW": [2.0, 3.4, 3.5], "spread": [3.6, 1.1, 1.0]}, "notes_on_the_results": {"doubts": ["Its path passes through a minimum at -1.14 eV in r²SCAN+rVV10, and its rate includes the wait there, with another state's vibrations standing in for that minimum's.", "This is of H₂'s binding. The face has rearranged under the bound molecule, in that 2 of its Ru–C and 1 of its Ru–H bonds parted. The binding includes that, and no barrier to it was searched for.", "This is of H₂'s binding. The bound molecule has a bond far longer than in the gas (H–H, by 31%), so it's only loosely called whole.", "The layer is crowded, in that its weakest molecule gains 0.4 eV less than a lone one in r²SCAN+rVV10. Any one molecule's loss can relieve that, so a fast loss may only thin the layer."]}}}, "crystalline HfO₂": {"form": "a layer of SiC₃H₉ from SiMe₃(NMe₂), held by Si–O bonds, in place of some of the face's H (SiMe₃(NMe₂) + H* → SiC₃H₉* + C₂H₇N)", "molecules_in_the_cell": 4, "molecules_per_nm2": 3.1, "height_Å": 3.8, "bonds_to_the_face": {"Si–O": {"for_each_molecule": 1.0, "mean_Å": 1.64}}, "share_of_the_face_hidden_from_above": 0.91, "widest_opening_from_above_Å": 1.7, "widest_opening_with_one_missing_Å": 3.2, "face's_protons_left_in_the_cell": {"O–H": 2}, "energy_of_adding_the_first_eV": {"r²SCAN+rVV10": -1.08, "rev-vdW-DF2": -0.91, "optB88-vdW": -1.05, "HSE06-D3(BJ)": -1.2, "ωB97M-V": -1.12, "spread": "0.29 eV (27%)"}, "loss_by_heat": {"equation": "C₃H₉OSi* + H* → C₃H₁₀OSi", "doubts": ["Some of these results are doubtful; see the notes after them."], "note": "In r²SCAN+rVV10 its top is crossed far faster than this, and the rate is set by the escape of what leaves.", "reaction_energy_with_the_by_product_adsorbed_eV": {"r²SCAN+rVV10": 0.65, "rev-vdW-DF2": 0.58, "optB88-vdW": 0.59, "HSE06-D3(BJ)": 0.71, "ωB97M-V": 0.69, "spread": "0.13 eV (20%)"}, "reaction_energy_with_the_by_product_in_the_gas_eV": {"r²SCAN+rVV10": 1.95, "rev-vdW-DF2": 1.66, "optB88-vdW": 1.95, "HSE06-D3(BJ)": 2.09, "ωB97M-V": 2.09, "spread": "0.43 eV (22%)"}, "vibrations": "calculated", "log10_rate_per_molecule_per_second": {"r²SCAN+rVV10": [-2.9, 1.3, 4.1], "rev-vdW-DF2": [0.5, 4.1, 6.4], "optB88-vdW": [-2.9, 1.3, 4.1], "HSE06-D3(BJ)": [-4.6, -0.1, 3.0], "ωB97M-V": [-4.6, -0.1, 3.0], "spread": [5.1, 4.2, 3.4]}, "notes_on_the_results": {"doubts": ["A path with a saddle 0.14 eV lower was passed over, for its poorer product or its other stages.", "The step C₃H₉OSi* + H* → C₃H₁₀OSi uses up a cell's 2 remaining acidic H, so by itself it can take at most 2 of its 4 molecules, and only thins the layer.", "The layer is crowded, in that its weakest molecule gains 0.4 eV less than a lone one in r²SCAN+rVV10. Any one molecule's loss can relieve that, so a fast loss may only thin the layer."]}}}}, "precursor_on_a_full_layer": {"Ru(0001)": {"note": "These take the layer as given, though r²SCAN+rVV10 doesn't show it to stay at 150 or 250 or 350 °C.", "cell": "1.57 nm², with 163 atoms in the slab and its layer, 2×2 k-points and a cutoff of 510 eV", "not_searched": ["The clean face's reaction Ru(EtCp)₂ → Ru(EtCp)* + EtCp* wasn't searched here."], "whole_molecule": {"held_by": "no bond or hydrogen bond, going by distances", "shortest_distances_Å": {"its H to an inhibitor's H": 2.06}, "height_of_its_Ru_above_the_undisturbed_layer's_highest_heavy_atom_Å": 2.9, "bader_charge_of_the_bound_molecule_e": -0.01, "binding_energy_eV": {"r²SCAN+rVV10": -0.63, "rev-vdW-DF2": -0.56, "optB88-vdW": -0.82, "spread": "0.26 eV (41%)"}, "vibrations": "estimated", "desorption": {"log10_rate_constant_per_second": {"r²SCAN+rVV10": [12.0, "at once", "at once"], "rev-vdW-DF2": [12.8, "at once", "at once"], "optB88-vdW": [9.8, 11.4, 12.5], "spread": [3.0, null, null]}}}, "fastest_reaction_by_r²SCAN+rVV10_at_250_C": {"equation": "Ru(EtCp)₂ → C₁₄H₁₇Ru* + H*, by C–H scission", "doubts": ["Some of these results are doubtful; see the notes after them."], "sort": "scission of one of its C–H bonds", "lengths_at_its_top_Å": {"C–H, parting": 1.51}, "reaction_energy_eV": {"r²SCAN+rVV10": -0.47, "rev-vdW-DF2": -0.14, "optB88-vdW": -0.47, "spread": "0.33 eV (70%)"}, "vibrations": "estimated", "log10_prefactor_per_second_at_250_C": 12.6, "notes_on_the_results": {"doubts": ["By r²SCAN+rVV10 at 250 °C its H could return within a second, so its rate holds only if that H is carried off.", "The search moved inhibitors by up to 2.6 Å across the face, and the energies include that. No barrier to those moves was calculated, so the layer may block more than this shows."]}}}, "crystalline HfO₂": {"note": "These take the layer as given, though r²SCAN+rVV10 doesn't show it to stay at 250 or 350 °C.", "cell": "1.31 nm², with 174 atoms in the slab and its layer, 1×1 k-points and a cutoff of 540 eV", "doubts": ["Some of these results are doubtful; see the notes after them."], "not_searched": ["The clean face's reaction Ru(EtCp)₂ → Ru(EtCp)* + EtCp* wasn't searched here."], "whole_molecule": {"held_by": "no bond or hydrogen bond, going by distances", "shortest_distances_Å": {"its H to an inhibitor's C": 2.6}, "height_of_its_Ru_above_the_undisturbed_layer's_highest_heavy_atom_Å": 2.5, "bader_charge_of_the_bound_molecule_e": 0.01, "binding_energy_eV": {"r²SCAN+rVV10": -0.65, "rev-vdW-DF2": -0.57, "optB88-vdW": -0.86, "HSE06-D3(BJ)": -0.73, "ωB97M-V": -0.77, "spread": "0.29 eV (45%)"}, "vibrations": "estimated", "desorption": {"log10_rate_constant_per_second": {"r²SCAN+rVV10": [11.8, "at once", "at once"], "rev-vdW-DF2": [12.8, "at once", "at once"], "optB88-vdW": [9.4, 11.1, 12.2], "HSE06-D3(BJ)": [10.8, 12.3, "at once"], "ωB97M-V": [10.4, 11.9, 12.9], "spread": [3.4, null, null]}}}, "notes_on_the_results": {"doubts": ["The bound precursor comes within 2.7 Å of its periodic image, so its energy includes that contact."]}}}, "precursor_on_a_layer_with_one_molecule_missing": {"Ru(0001)": {"note": "These take the layer as given, though r²SCAN+rVV10 doesn't show it to stay at 150 or 250 or 350 °C.", "cell": "1.57 nm², with 142 atoms in the slab and its layer, 2×2 k-points and a cutoff of 510 eV", "not_searched": ["No further reaction was searched, since in the learned potential the precursor reacts freely with the face itself."], "whole_molecule": {"held_by": "bonding of its Ru to the face's Ru, bonding of its H to the face's Ru and bonding of its C to the face's Ru", "shortest_distances_Å": {"its H to the face's Ru": 1.79, "its Ru to the face's Ru": 2.47}, "height_of_its_Ru_above_the_undisturbed_layer's_highest_heavy_atom_Å": -2.6, "bader_charge_of_the_bound_molecule_e": -0.33, "binding_energy_eV": {"r²SCAN+rVV10": -0.91, "rev-vdW-DF2": -0.58, "optB88-vdW": -0.83, "spread": "0.33 eV (36%)"}, "vibrations": "estimated", "desorption": {"log10_prefactor_per_second_at_250_C": 18.0, "log10_rate_constant_per_second": {"r²SCAN+rVV10": [6.7, 8.9, 10.3], "rev-vdW-DF2": [10.6, 12.0, 13.0], "optB88-vdW": [7.6, 9.6, 10.9], "spread": [3.9, 3.1, 2.7]}}}, "fastest_reaction_by_r²SCAN+rVV10_at_250_C": {"equation": "Ru(EtCp)₂ → C₁₄H₁₇Ru* + H*, by C–H scission", "doubts": ["Some of these results are doubtful; see the notes after them."], "sort": "scission of one of its C–H bonds", "lengths_at_its_top_Å": {"C–H, parting": 1.4}, "reaction_energy_eV": {"r²SCAN+rVV10": -1.36, "rev-vdW-DF2": -0.99, "optB88-vdW": -1.31, "spread": "0.37 eV (27%)"}, "vibrations": "estimated", "notes_on_the_results": {"doubts": ["By r²SCAN+rVV10 at 250 °C its H could return within a second, so its rate holds only if that H is carried off.", "Its saddle wasn't followed down to the reactants and the products."]}}}, "crystalline HfO₂": {"note": "These take the layer as given, though r²SCAN+rVV10 doesn't show it to stay at 250 or 350 °C.", "cell": "1.31 nm², with 162 atoms in the slab and its layer, 1×1 k-points and a cutoff of 540 eV", "not_searched": ["The clean face's reaction Ru(EtCp)₂ → Ru(EtCp)* + EtCp* wasn't searched here."], "whole_molecule": {"held_by": "no bond or hydrogen bond, going by distances", "shortest_distances_Å": {"its Ru to the face's H": 2.83}, "height_of_its_Ru_above_the_undisturbed_layer's_highest_heavy_atom_Å": 0.1, "bader_charge_of_the_bound_molecule_e": 0.02, "binding_energy_eV": {"r²SCAN+rVV10": -0.71, "rev-vdW-DF2": -0.43, "optB88-vdW": -0.83, "HSE06-D3(BJ)": -0.8, "ωB97M-V": -0.91, "spread": "0.48 eV (68%)"}, "vibrations": "estimated", "desorption": {"log10_prefactor_per_second_at_250_C": 18.2, "log10_rate_constant_per_second": {"r²SCAN+rVV10": [11.2, 12.5, "at once"], "rev-vdW-DF2": ["at once", "at once", "at once"], "optB88-vdW": [9.7, 11.3, 12.4], "HSE06-D3(BJ)": [10.0, 11.6, 12.7], "ωB97M-V": [8.7, 10.5, 11.7]}}}, "fastest_reaction_by_r²SCAN+rVV10_at_250_C": {"equation": "O–H* + Ru(EtCp)₂ → O–Ru(EtCp)* + EtCpH", "sort": "exchange of its EtCp with the face's O–H", "lengths_at_its_top_Å": {"O–H, parting": 2.23, "H–C, forming": 1.1, "Ru–O, forming": 2.67}, "reaction_energy_with_the_by_product_in_the_gas_eV": {"r²SCAN+rVV10": 2.09, "rev-vdW-DF2": 2.17, "optB88-vdW": 1.85, "HSE06-D3(BJ)": 2.05, "ωB97M-V": 2.1, "spread": "0.32 eV (15%)"}, "desorption_barrier_of_the_by_product_eV": {"r²SCAN+rVV10": 0.54, "rev-vdW-DF2": 0.33, "optB88-vdW": 0.51, "HSE06-D3(BJ)": 0.31, "ωB97M-V": 0.56, "spread": "0.25 eV (46%)"}, "vibrations": "estimated", "log10_prefactor_per_second_at_250_C": 11.9, "notes_on_the_results": {"doubts": ["The search met a form of the layer that lies 0.25 eV below the one that it was given, and its energies count from that."]}}, "notes_on_the_results": {"doubts": ["The search met a form of the layer that lies 0.25 eV below the one that it was given, and its energies count from that."]}}}, "comparison": {"about": "These are calculated steps on ideal slabs, and no forecast of whether or where a film grows, even where the methods agree. A rule that we built on such steps called 22 of 50 published cases of selective deposition rightly (44%), where always saying “no selectivity” gets 25. What follows comes from the same states as the rates above. The precursor's uptake is how often an empty site gains it for at least a second. Where the bound molecule stays that long, every collision is assumed to count, less any that a calculated saddle before that state turns back. Otherwise it's the collisions times the chance of its likeliest reaction that leaves its central atom there. It has a range where a product can fall back or carry that atom off, or where the whole molecule, if it ignored its neighbours, would fill most sites but leaves within a second, as the further step that uses that state up takes a second or no time. Where r²SCAN+rVV10 has a by-product leave within that second, its calculated exit is the further step, and gives no range. By our own criterion the inhibitor stays where a lone molecule takes the layer's form within 100 s at 100 Pa, and then can't return to the gas within a second. A form that loses an H to a metal, or an acidic one to a bare metallic nitride's N or a metal's adsorbed O (whose hop to the metal is assumed), stays instead unless it's over 0.2 eV uphill in free energy, with that H adsorbed or gone as H₂ at 0.1 Pa, and always where we lack the H's energy. The layer is then taken to be complete, unless heat removes one of its molecules, or takes one over the top of a scission on a metal (other than a β hydrogen's), within a second, which may only thin it, and the precursor then has no rate. Nor has it where a form that wouldn't last crosses such a top, or loses one of two fragments other than H, sooner than it returns to the gas. Otherwise, where no form stays the surface is taken to be clean, though a few molecules may still break there, and where only another form does, whose layer wasn't calculated, the precursor has no rate. A layer is full by our own cut-off on what a further molecule gains, and a missing molecule's site is as it was before the inhibitor came. Further bonds, cross-links and reactions of a molecule's leftover ligands are left out, and only a few sorts of loss were searched. A form that has given off a by-product is assumed not to return, though on a hydroxylated oxide it might, by taking a neighbouring OH's proton.", "the_inhibitor's_fate": {"Ru(0001)": {"note": "These leave out a possible way of decomposing, which wasn't searched.", "r²SCAN+rVV10": ["thins or decomposes", "thins or decomposes", "thins or decomposes"], "rev-vdW-DF2": ["thins or decomposes", "thins or decomposes", "thins or decomposes"], "optB88-vdW": ["thins or decomposes", "thins or decomposes", "thins or decomposes"]}, "crystalline HfO₂": {"r²SCAN+rVV10": ["stays", "is thinned by heat", "is thinned by heat"], "rev-vdW-DF2": ["is thinned by heat", "is thinned by heat", "is thinned by heat"], "optB88-vdW": ["stays", "is thinned by heat", "is thinned by heat"], "HSE06-D3(BJ)": ["stays", "stays", "is thinned by heat"], "ωB97M-V": ["stays", "stays", "is thinned by heat"]}}, "log10_of_the_precursor's_uptake_on_Ru(0001)_over_that_on_crystalline HfO₂": {"without the inhibitor": {"r²SCAN+rVV10": [15.6, 13.6, 12.2], "rev-vdW-DF2": [18.0, 15.5, 13.8], "optB88-vdW": [13.4, 11.9, 10.8], "spread": [4.6, 3.6, 3.0]}}, "at_250_C": {"the inhibitor": "By r²SCAN+rVV10, on Ru(0001) the inhibitor thins or decomposes, and on crystalline HfO₂ it is thinned by heat. On Ru(0001) heat breaks up a better-held molecule of the layer in very roughly 10^-11 s (C₅H₁₄NSi* → CH₂* + C₄H₁₂NSi*, -0.7 eV), though its fragments may rejoin. What that leaves can differ from the calculated gap. On Ru(0001) H₂ removes a better-held molecule of the layer in about 10^-3 s (C₅H₁₄NSi* + H₂ → SiMe₃(NMe₂) + H*, +0.6 eV), which may only thin it, as it's crowded. What that leaves can differ from the calculated gap. On crystalline HfO₂ heat removes a better-held molecule of the layer in very roughly 10^-1 s (C₃H₉OSi* + H* → C₃H₁₀OSi, +2.0 eV), but that uses up the acidic H, and so only thins it. What that leaves can differ from the calculated gap. By HSE06-D3(BJ) and ωB97M-V, on crystalline HfO₂ it stays.", "without the inhibitor": "By r²SCAN+rVV10, on Ru(0001) the precursor binds by 3.2 eV and stays, and is assumed to be taken up at every collision, which is an upper limit, as any barrier on its way in is left out. On Ru(0001) its bound state already has a bond far longer than in the gas, and so is partly reacted. On crystalline HfO₂ the precursor is taken up by reacting (O–H* + Ru(EtCp)₂ → O–Ru(EtCp)* + EtCpH), at about 10^-9 s⁻¹. On crystalline HfO₂ part of that reaction's way has no calculated top, so the rate may be too high. Its calculated uptake is at least tenfold faster on Ru(0001) by all 3 methods."}}, "run_times": {"about": "Measured hours of all the calculations that this pair draws on, most of which other records share. A card is a GPU.", "programs": ["dft", "dft", "PET-MAD-S 1.6.0", "dft-python", "simple-dftd3 1.7"], "r²SCAN+rVV10": {"core_hours": 2572.0, "card_hours": 0.26}, "rev-vdW-DF2": {"core_hours": 212.37}, "optB88-vdW": {"core_hours": 195.51}, "HSE06-D3(BJ)": {"core_hours": 312.52, "card_hours": 0.01}, "ωB97M-V": {"core_hours": 1101.04, "card_hours": 0.02}, "searches, and other runs": {"core_hours": 1094.79, "card_hours": 0.35}}}